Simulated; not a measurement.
{"formula": "Cs2EuI2Cl2", "space_group": "I4/mmm", "property": "electric field gradients and quadrupole couplings", "method": {"name": "r²SCAN+rVV10", "program": "dft", "known_error": "In our tests on 74 crystals, none a known magnet or with a U, 83 quadrupole couplings lay typically 10% from the measured ones, but small ones can be far off, and in four salts with nearly degenerate d orbitals Fe's Mössbauer splittings were mostly 1.6 to 3 times too large."}, "notes": ["The gradients are for atoms at rest. Vzz is the tensor's principal value of largest size. A coupling is the size of eQVzz/h, for the isotope's tabulated quadrupole moment Q (Stone, IAEA, INDC(NDS)-0833, 2021).", "Spin–orbit coupling is left out, which can move the gradients at and beside Eu and I. In our tests it moved some heavy elements' by next to nothing, and Bi's in Bi₂Se₃ by over half.", "We haven't compared a gradient at Eu with measurement, so the known error doesn't cover it.", "The gradients are those of the magnetic state, whose order, uneven filling of the orbitals or slight distortion can give a site a gradient or an asymmetry that the structure's symmetry forbids. Where it makes a site's atoms differ, the largest is given. An NQR line leaves out the hyperfine field of that order, which would split it.", "The remaining notes are on the crystal's structure and ground state.", "r²SCAN can make the volume of a compound of divalent Eu 5% too small.", "r²SCAN puts europium's filled 4f states too high, so the real gap may be much wider than r²SCAN's.", "With spin–orbit coupling a gap in r²SCAN+rVV10 is usually too narrow, so it needn't be nearer the real one than the gap without.", "r²SCAN+rVV10 can choose the wrong magnetic order, or give one to a crystal that really has none."], "caution": "The crystal's structure or ground state is in some doubt; see the notes after the results.", "structure": {"cell": {"a": 5.589, "c": 19.017}, "sites": [["Cs", "4e", 0, 0, 0.3686], ["Eu", "2a", 0, 0, 0], ["I", "4e", 0, 0, 0.1688], ["Cl", "4c", 0, 0.5, 0]], "relaxed_in": "r²SCAN+rVV10", "starting_structure": "a guess, made by putting other elements into another crystal's structure, and relaxing or resizing it with learned potentials"}, "values": {"sites": {"Cs": {"Vzz_1e21_V_per_m2": 0.177, "asymmetry": 0.0, "isotope": "133Cs", "quadrupole_coupling_size_MHz": 0.015, "highest_NQR_line_MHz": 0.003}, "Eu": {"Vzz_1e21_V_per_m2": 5.68, "asymmetry": 0.0, "isotope": "151Eu", "quadrupole_coupling_size_MHz": 124, "highest_NQR_line_MHz": 37.2}, "I": {"Vzz_1e21_V_per_m2": 4.09, "asymmetry": 0.0, "isotope": "127I", "quadrupole_coupling_size_MHz": 68.1, "highest_NQR_line_MHz": 20.4}, "Cl": {"Vzz_1e21_V_per_m2": 1.76, "asymmetry": 0.62, "Vzz_axis": "at right angles to c (towards a neighbouring Eu)", "isotope": "35Cl", "quadrupole_coupling_size_MHz": 3.49, "highest_NQR_line_MHz": 1.85}}}, "ground_state": {"method": "r²SCAN+rVV10", "program": "dft", "energy_above_hull_meV_per_atom": 19, "magnetic_order": "ferromagnetic", "kind_of_order_is_decided_in_this_method": false}, "notes_on_the_results": {"notes": ["By Löwdin's projections, Cl's p orbital along the axis of Vzz holds 1.79 electrons, and the two across it 1.83 each on average. These counts move charge from anions to cations, so they compare only between sites with like neighbours, and to about 0.03 electron. In our tests an imbalance of under 0.2 electron followed the gradient poorly.", "The remaining notes are on the crystal's structure and ground state.", "The magnetic order is undecided, since the lowest states are too close to rank with confidence."]}, "run_times": {"this_property": ["r²SCAN+rVV10 single point with electric field gradients (7 atoms, 288 k-points, spin-polarised): 25 s on 16 vCPUs (Intel Xeon).", "r²SCAN+rVV10 single point (7 atoms, 288 k-points, spin-polarised): 36 s on 16 vCPUs (Intel Xeon).", "Together these used 16 vCPU-minutes."]}}